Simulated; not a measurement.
{"series": "Loss of vinyl from Bi(vinyl)Z2 as a radical, in the gas", "what_changes": "the ligand Z, which stays", "about": "These values are gathered from the members' own records, and the series may have further members that aren't given here. A pair of members is compared in the methods that have both. The methods disagree on it if two put it in opposite orders, each by more than any stated margin, and it's otherwise too close to tell if one is within that margin. Signs are counted likewise. A percentage is null where the mean size is within the margin. Agreement between methods doesn't show that they're right.", "quantities": [{"quantity": "the reaction's enthalpy at 298 K, in kJ/mol", "methods_and_checks": ["Single points, in Gaussian bases, on PBE0-D3(BJ) structures, with shared vibrational and spin–orbit terms. CCSD(T) is in a triple-zeta basis, with MP2's correction to quadruple zeta. A member may never have been made. The check that follows covers only the members that are marked as within it. On 36 measured main-group bond enthalpies (nearly all to H, halogens or alkyls, and none of them to Ga or In), ωB97M-V is off by a mean of 10 kJ/mol (3.1%), and passes the marks that were set beforehand."], "members": [{"member": "BiH2(vinyl) (Z = H)", "ωB97M-V": 232.0, "PBE0-D3(BJ)": 229.6, "r²SCAN-D4": 213.3, "ωB97M(2)": 239.5, "CCSD(T)": 235.0}, {"member": "Bi(vinyl)3 (Z = vinyl, vinyl)", "ωB97M-V": 234.1, "PBE0-D3(BJ)": 227.5, "r²SCAN-D4": 208.3, "ωB97M(2)": 241.6, "CCSD(T)": 238.0}, {"member": "Bi(vinyl)Cl2 (Z = Cl)", "ωB97M-V": 232.6, "PBE0-D3(BJ)": 230.4, "r²SCAN-D4": 216.0, "ωB97M(2)": 241.4, "CCSD(T)": 238.2}], "agreement": {"margin": 4.0, "all methods": {"on_each_member's_sign": {"agree": 3, "disagree": 0}, "on_each_pair's_order": {"agree": 0, "disagree": 0, "too_close_to_tell": 3}}, "PBE0-D3(BJ) against ωB97M-V": {"on_each_member's_sign": {"agree": 3, "disagree": 0}, "on_each_pair's_order": {"agree": 0, "disagree": 0, "too_close_to_tell": 3}, "mean_difference": -3.73, "mean_absolute_difference_as_percent_of_the_mean_size": 1.6, "mean_absolute_difference_in_changes_between_members_as_percent_of_their_mean_size": null}, "r²SCAN-D4 against ωB97M-V": {"on_each_member's_sign": {"agree": 3, "disagree": 0}, "on_each_pair's_order": {"agree": 0, "disagree": 0, "too_close_to_tell": 3}, "mean_difference": -20.4, "mean_absolute_difference_as_percent_of_the_mean_size": 8.7, "mean_absolute_difference_in_changes_between_members_as_percent_of_their_mean_size": null}, "ωB97M(2) against ωB97M-V": {"on_each_member's_sign": {"agree": 3, "disagree": 0}, "on_each_pair's_order": {"agree": 0, "disagree": 0, "too_close_to_tell": 3}, "mean_difference": 7.93, "mean_absolute_difference_as_percent_of_the_mean_size": 3.4, "mean_absolute_difference_in_changes_between_members_as_percent_of_their_mean_size": null}, "CCSD(T) against ωB97M-V": {"on_each_member's_sign": {"agree": 3, "disagree": 0}, "on_each_pair's_order": {"agree": 0, "disagree": 0, "too_close_to_tell": 3}, "mean_difference": 4.17, "mean_absolute_difference_as_percent_of_the_mean_size": 1.8, "mean_absolute_difference_in_changes_between_members_as_percent_of_their_mean_size": null}}}, {"quantity": "the length of the bond that breaks, in Å", "methods_and_checks": ["Relaxed in PBE0-D3(BJ), in the DFT code. On 33 measured gas-phase bond lengths, PBE0-D3(BJ) is off by a mean of 0.009 Å (0.5%), and passes the marks that were set beforehand."], "members": [{"member": "BiH2(vinyl) (Z = H)", "PBE0-D3(BJ)": 2.228}, {"member": "Bi(vinyl)3 (Z = vinyl, vinyl)", "PBE0-D3(BJ)": 2.235}, {"member": "Bi(vinyl)Cl2 (Z = Cl)", "PBE0-D3(BJ)": 2.219}]}]}